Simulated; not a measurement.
{"formula": "CeRuB2", "space_group": "Pnma", "property": "surface energy and work function", "of": {"face": "(1 0 0)", "termination": "Ru, with 2 B at 0.41 Å beneath it as cut"}, "method": {"name": "r²SCAN on a slab", "program": "dft", "known_error": "In our r²SCAN tests, work functions were 0.2 eV too low on average and up to 0.7 (37 faces of 16 crystals), and five elements' mean surface energies within 21% of measurement; compounds' are untested."}, "notes": ["The slab has no spin, so any moment that Ce would take up at the face is left out.", "The surface stress is rough: in our test on one face of a metal, it went from 0.8 to 1.9 N/m with the mesh and the thickness.", "The cut breaks 23.1 Ce–B (2.71 to 2.97 Å), 17.3 Ce–Ru (2.83 to 3.26 Å), 11.5 Ru–B (2.27 Å), 5.8 Ce–Ce (3.20 Å) and 5.8 Ru–Ru (3.08 Å) bonds per nm², for the two new faces together.", "The slab is bare and stoichiometric. A learned potential (PET-OMat) chose its cut and starting positions, from which r²SCAN relaxed it. A reconstruction may have been missed, and no other thickness was tried.", "The remaining notes are on the crystal's structure and ground state.", "r²SCAN leaves the 4f electron of trivalent Ce at the Fermi level, which can make an insulator a metal. A partly filled 4f shell has several states in r²SCAN, and a calculation can end in one that is up to 0.1 eV per atom above the lowest."], "caution": "Some of these results are doubtful; see the notes after them.", "structure": {"cell": {"a": 5.903, "b": 5.377, "c": 6.452}, "sites": [["Ce", "4c", 0.002, 0.25, 0.1548], ["Ru", "4c", 0.3077, 0.25, 0.8169], ["B", "8d", 0.1222, 0.0897, 0.5388]], "relaxed_in": "r²SCAN", "starting_structure": "a calculated one from the Materials Project", "slab": {"atoms": 32, "thickness_A": 11.8, "surface_cell": {"a": 5.38, "b": 6.45, "gamma": 90.0}}}, "values": {"surface_energy_J_per_m2": 2.31, "work_function_eV": 3.76, "tensile_surface_stress_averaged_over_directions_N_per_m": 1.2, "outer_atoms_move_out_from_slab_middle_A": {"Ru": -0.31}}, "ground_state": {"method": "r²SCAN", "program": "dft", "energy_above_hull_meV_per_atom": 0, "magnetic_order": "none"}, "notes_on_the_results": {"notes": ["Those differ slightly, which adds to the error of any difference between the runs, and can by itself fail a check."]}, "run_times": {"this_property": ["The learned potential PET-OMat, first guess at the structure, which DFT may not use (16 atoms): 11 s on 4 vCPUs (AMD EPYC).", "The learned potential PET-OMat, screening and relaxations of candidate slabs, 3 runs (at most 112 atoms): from 64 s (1 face) to 3.8 min (13 faces) on 16 vCPUs, summing to 6.1 min.", "r²SCAN relaxation in a fixed cell (48 atoms, 35 k-points, cell with vacuum, 10 steps): 13 min on 16 vCPUs (AMD EPYC).", "r²SCAN single point (48 atoms, 77 k-points, cell with vacuum): 24 s on one H100 GPU.", "r²SCAN single point (16 atoms, 1,155 k-points): 4.5 min on 4 vCPUs (AMD EPYC 9R45).", "r²SCAN relaxation in a fixed cell, 2 runs (32 atoms, cell with vacuum): 54 s (42 k-points, 6 steps) and 1.7 min (49 k-points, 10 steps) on 16 vCPUs (Intel Xeon).", "r²SCAN single point, 4 runs: from 22 s (16 atoms, 1,210 k-points) to 82 s (32 atoms, 110 k-points, cell with vacuum) on 16 vCPUs (Intel Xeon), summing to 3.0 min.", "Together these used 6.8 vCPU-hours and 24 s of an H100.", "These runs were for 3 cuts of its faces together."]}}